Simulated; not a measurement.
{"formula": "Na3ThBr7", "space_group": "Cm", "property": "orbital make-up of the electronic states", "method": {"name": "r²SCAN+rVV10, with Löwdin's projections of the states", "program": "our DFT code", "known_error": "In our tests on 61 crystals, our DFT code and VASP agreed within 0.05 eV on a centre and 1 point on a share nine times in ten, but another choice of orbitals often changes a share by 10 to 60% of itself, and typically moves a centre by 0.1 eV, or by 0.3 for an early metal's d and 0.7 for a metal's p."}, "notes": ["Our DFT code projects the states on free atoms' orbitals, made orthogonal by Löwdin's method, and our own script averages over energy, so counts and shares are approximate.", "A shell's centre is the mean energy of the middle 80% of its filled states, over all its element's atoms, and its marks are the means around their 10% and 90% points. Its count includes its share of the bonds, so a formally empty shell has one too.", "Energies are from the valence-band top, and states are counted down to −12 eV, or −17 for Th 6d and Br 4p. A shell may have gaps between its marks, so its centre is a mean and needn't be a level. Weight in a distant band can pull a mark far out, and the centre too.", "The shares of the highest filled and the lowest empty state are means over any states that are degenerate with them. Those within 0.3 eV can differ, since a flatter band nearby can outweigh that state.", "In reality the 5f states of Th are much changed by spin–orbit coupling and by correlation, which are left out, so their figures are only a rough guide.", "The rest of the states lies in shells that aren't named, such as most elements' outer s, or in no orbital, as between the atoms. Most metals' empty p shells aren't projected on, so their neighbours' counts and shares take in part of that weight.", "The d shell of Th is wide enough to take in part of the neighbours' states, so its weight in the filled states can be too high.", "The f shell of Th is empty in the free atom, so its count is mixed in from other states, and its weight in the filled states depends much on the projection.", "r²SCAN puts the empty f levels of Th too low, so their share of the lowest empty states can be too high.", "These states are calculated without spin–orbit coupling, which would split Br 4p, Th 5f and Th 6d.", "The remaining notes are on the crystal's structure and ground state.", "The gap of a halide in r²SCAN+rVV10 is typically 25 to 35% too narrow, by our tests.", "With spin–orbit coupling a gap in r²SCAN+rVV10 is usually too narrow, so it needn't be nearer the real one than the gap without."], "structure": {"cell": {"a": 12.18, "b": 8.691, "c": 7.85, "beta": 118.16}, "sites": [["Na", "2a", 0, 0, 0], ["Na", "4b", 0.0196, 0.2814, 0.4563], ["Th", "2a", 0.6192, 0, 0.0397], ["Br", "2a", 0.4168, 0, 0.1426], ["Br", "2a", 0.7043, 0, 0.7455], ["Br", "2a", 0.8989, 0, 0.2672], ["Br", "4b", 0.1828, 0.2274, 0.2807], ["Br", "4b", 0.4576, 0.2274, 0.765]], "relaxed_in": "r²SCAN+rVV10", "starting_structure": "a calculated one from the Alexandria database"}, "values": {"filled_shells": {"Th 6d": {"electrons_per_atom": 2.1, "centre_eV": null, "lower_mark_eV": null, "upper_mark_eV": -1.4}, "Th 5f": {"electrons_per_atom": 0.6, "centre_eV": -1.08, "lower_mark_eV": -1.9, "upper_mark_eV": -0.4}, "Br 4p": {"electrons_per_atom": 5.5, "centre_eV": -1.31, "lower_mark_eV": -2.4, "upper_mark_eV": -0.3}}, "shares_within_0.3_eV_of_the_valence_band_top_percent": {"Br 4p": 98, "Th 5f": 1, "Th 6d": 1, "the rest": 1}, "shares_within_0.3_eV_of_the_conduction_band_bottom_percent": {"Th 5f": 92, "Br 4p": 3, "Th 6d": 2, "the rest": 3}, "shares_of_the_highest_filled_state_percent": {"Br 4p": 99, "Th 6d": 1, "the rest": 1}, "shares_of_the_lowest_empty_state_percent": {"Th 5f": 95, "Br 4p": 1, "the rest": 5}}, "ground_state": {"method": "r²SCAN+rVV10", "program": "our DFT code", "energy_above_hull_meV_per_atom": 57, "magnetic_order": "none"}, "notes_on_the_results": {"notes": ["Part of Th 6d lies far down, among the s bands, which pull its lower mark down to −13.4 eV, and can pull its centre too, which comes out at −3.36 eV, so neither is given as a value."]}, "run_times": {"this_property": ["Our DFT code, r²SCAN+rVV10 single point with density of states (11 atoms, 4×4×4 k-mesh, 8×8×8 k-mesh for the density of states): 48 s on 16 vCPUs (Intel Xeon)."]}}